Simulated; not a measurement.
{"defect": "one of the stack's own Si–Si bonds", "passivant": "NH", "place": "1.6 Å into the Si₀.₅Ge₀.₅ from interface 1, strained Si₀.₅Ge₀.₅(001) under SiO₂", "stack": "SiO₂ on strained Si₀.₅Ge₀.₅(001)", "series": ["the passivants of one bond (at Si89–Si104, one of the stack's own Si–Si bonds) in a stack of SiO₂ on strained Si₀.₅Ge₀.₅(001), by the passivant"], "model": "The clean cell has 208 atoms and is 10.9 × 10.9 Å in the plane. It repeats 18 Å of Si₀.₅Ge₀.₅ and 12 Å of amorphous SiO₂, with no vacuum. In the plane the Si₀.₅Ge₀.₅ has r²SCAN's lattice constant of Si (a = 5.444 Å). The alloy is ordered, but its atoms that bond to the film's anions are all Si, and so are those that bear H. Its band edges are those of a 16-atom cell, which in r²SCAN lay within 0.06 eV (about 10% of the gap) of the mean of six random 64-atom ones. The film is one small, fully bonded network of about 2.2 g/cm³, which stands in for the glass. The channel's atoms with one, two and three bonds to O number 2, 5 and 2 at interface 1, and 2, 5 and 0 at interface 2. The cell has the bonds of a model of SiO₂ on Si(001). That is one of 48 networks that were annealed by switching bonds under a model of springs, with six H atoms on chosen sorts of site. The learned potential PET-MAD relaxed the lowest, and r²SCAN chose among eight for a low energy, a clean gap, a small field in the channel and a usual density. The cell was aged until 47 anneals and pushes with PET-MAD proposed nothing that r²SCAN put 0.01 eV lower. r²SCAN then relaxed its atoms and its period. A real interface has many local structures, and this is only one. The disorder of so small a cell leaves a built-in field of about 0.5 V/nm in the film, in HSE06, which shifts its levels with depth.", "method": "Plane-wave PAW DFT in our DFT code, with waves that fade out about a cutoff of 510 eV and end at 561, the one k-point (¼, ¼, ¼) and 0.01 eV of Gaussian smearing. The meta-GGA r²SCAN and the screened hybrid HSE06 each relaxed all the atoms, at a fixed lattice. The learned potential PET-MAD, which knows no charge, relaxed 44 starts of the bare defect and 56 with the passivant, and proposed their forms. Rough neutral single points, and then the relaxed states' orbitals, suggested which charges could be stable with the Fermi level between about -1.6 and 2.5 eV on HSE06's scale below. No charge past ±4 was tried, nor past ±2 in a cell that differs from the clean one only by an O atom or an added H. r²SCAN relaxed the likeliest forms, and any that were built by rule, with the charge +3, +2, +1 or 0 when bare and 0 with the passivant. In each charge that the bare defect or the passivated one held, it also relaxed any new form among the lowest two that another learned potential found from those forms and 32 or more distortions. For the bare and the passivated defect that search had two rounds, whose starts and forms are counted together, repeats included. The second had more and other distortions, and handed up to twice as many forms to r²SCAN. HSE06 relaxed the lowest of them, and further starts. Each charge's lowest state was then solved again with a free spin and a search for lower electronic states. A charge counts only if it stays at the defect, and its periodic images are removed by this study's own solution of Komsa and Pasquarello's model for layered dielectrics. The single points are only of the charges that HSE06 holds. So small a cell can't show a shallow level. A layer's band edges are calculated apart, in the same functional on a k-mesh, and lined up by the potential at its inner atoms. They are the bulk material's, and lack a thin layer's confinement, though a monolayer's are those of the lone sheet. A crystal's have r²SCAN's shift from spin–orbit coupling, which nothing else has, and a glass's lie in the tails of its bands. No energy has vibrations or temperature.", "known_errors": "Against 10 measured activation energies of H₂'s reaction with dangling bonds and of the H's loss, with zero-point terms, HSE06 was 0.35 eV off on average (16% of their size). That missed our marks, but beat predicting no change between like cases. The others' mean misses were: HISS 0.36 eV (17%), r²SCAN 0.39 eV (18%). At the Si and Ge of a channel, its barriers counted from H₂ in the gas were on average 0.33 eV too low (21%), and its energies to free an H atom 0.48 eV too high (18%). Some of the measured barriers count from H₂ dissolved in the oxide, which could move that first error by 0.1 eV (6%) either way. Those are all in Si, SiGe, SiC or SiO₂, and no other material's, passivant's or step's energy was checked. r²SCAN's anharmonic X–H stretches were on average 2.6% from 12 measured ones, some of them on free surfaces. That failed our check, as it did no better between like cases than predicting no change. Against 10 measured levels of dangling bonds at Si and SiC under SiO₂, HSE06 was 0.58 eV off on average (28% of the gap). That failed our check, as it did no better between like cases than predicting no change. On Si its +1/0 levels were on average 0.31 eV too low (28%), and its 0/−1 levels 0.13 eV too high (12%). On SiC those of a C adatom over a second-layer C, which may not be the measured centre, were 2.01 eV too high (62%). Against 46 measured levels of main-group defects in bulk crystals, placed in the middle of such stacks' channels, HSE06 gave a value for 43, and was 0.13 eV off on average (7% of the gap). That missed our marks, but beat predicting no change between like cases. Against 24 measured levels of transition metals placed likewise, HSE06 was 0.18 eV off on average (13% of the gap). That passed our check. Against 9 measured levels in insulators, which are less surely assigned, HSE06 gave a value for 7, and was 0.54 eV off on average (8% of the insulator's calculated gap), mostly too low. That missed our marks, but beat predicting no change between like cases. Against 36 measured valence offsets at insulators, HSE06 was 0.73 eV off on average (36% of their size), mostly too low. That missed our marks, but beat predicting no change between like cases. HSE06's isotropic hyperfine couplings were a median of 22% from 9 measured ones. That missed our marks, but beat predicting no change between like cases. This stack's HSE06 barrier for electrons from Si₀.₅Ge₀.₅ into amorphous SiO₂, as a mean over its interfaces, is 0.70 eV (23%) under one laboratory's measurement. A 4×4 k-mesh moved r²SCAN's formation energies of seven defects by up to 0.03 eV (about 1%) in a stack on Si that is 12 Å wide, and a Si vacancy's by 0.18 eV (about 5%) in one of 11 Å. The search for forms had one round unless the method says two, and it can miss a lower one, above all in a glass. After one round, a harder search put some charge over 0.1 eV lower in r²SCAN in 18 of 70 random defects, by 0.55 eV on average (19% of those formation energies) and up to 1.3. After two, a third round did so in 8 of 50 others, by 0.47 eV on average (23% of those formation energies) and up to 1.0. A state with fewer than two unpaired electrons had our DFT code's light search for lower electronic states, and its standard one lowered none of 180 such states. In 139 defects, VASP's r²SCAN levels on the same structures differed by 0.02 eV on average (0.8% of the first layer's HSE06 gap). In 73 cases drawn at random, a wider search from another seed found a passivated form over 0.1 eV lower in r²SCAN for 21, by up to 3.44 eV (74% of its binding energy). In 69 cases, VASP's r²SCAN binding energy on the same structures differed by 0.03 eV on average (0.5%).", "notes": ["In each charge the search preferred forms in which each group stays whole. One with other bonds can be lower.", "Bare: At a level outside the gap of Si₀.₅Ge₀.₅, one of the two charges would in time give its carrier to those bands. It stays at the defect here, since this thin cell's gap is wider or its own atoms hold it.", "With the passivant: No other charge was run, as no form had an orbital at the defect that could take one in that range. This cell can't show a shallow level."], "conventions": "Edges, levels and orbitals count from each functional's own valence edge of Si₀.₅Ge₀.₅, where that layer comes nearest to the bare defect. A built-in field makes that edge vary with depth, which moves any energy that changes the charge. A binding energy is what it takes to remove the passivant, and a reaction energy is negative where passivation gives energy off. An energy at an edge or at mid-gap has the Fermi level there in Si₀.₅Ge₀.₅, and each defect in its lowest held charge. Atoms keep their numbers in the clean stack, added ones follow those, and z runs across the layers. Each near atom is at its periodic image nearest the defect, so a bond may cross the cell's edge. An IAO charge is an atom's charge in our DFT code's intrinsic atomic orbitals.", "band_edges_eV": {"HSE06": {"Si₀.₅Ge₀.₅": {"valence": 0.0, "conduction": 0.74}, "amorphous SiO₂": {"valence": -3.99, "conduction": 3.48}}, "HISS": {"Si₀.₅Ge₀.₅": {"valence": 0.0, "conduction": 0.98}, "amorphous SiO₂": {"valence": -4.53, "conduction": 4.01}}, "TASK": {"Si₀.₅Ge₀.₅": {"valence": 0.0, "conduction": 0.72}, "amorphous SiO₂": {"valence": -3.8, "conduction": 4.7}}, "r²SCAN": {"Si₀.₅Ge₀.₅": {"valence": 0.0, "conduction": 0.42}, "amorphous SiO₂": {"valence": -3.37, "conduction": 2.99}}, "G₀W₀ from HSE06, in the bulk crystal, on HSE06's scale, with no like correction to the defect's levels": {"known_error": "G₀W₀'s edges aren't shown to be better than the hybrids'. It has no vertex terms or vibrations, its gap of Si is 1.41 eV, or 26% over the 1.12 measured at room temperature, and a start from r²SCAN made seven crystals' gaps 6 to 15% narrower.", "Si₀.₅Ge₀.₅": {"valence": -0.55, "conduction": 0.43}}}, "binding_energy_eV": {"against a free NH radical": {"with both in charge 0": {"HSE06": 4.71, "HISS": 4.76, "r²SCAN": 4.86}, "at the valence edge": {"HSE06": 4.71, "HISS": 4.76, "r²SCAN": 4.86}, "at mid-gap": {"HSE06": 4.71, "HISS": 4.76, "r²SCAN": 4.86}, "at the conduction edge": {"HSE06": 4.71, "HISS": 4.76, "r²SCAN": 4.86}}}, "reaction_energy_at_mid-gap_eV": {"exchanging atoms with N₂ molecules and H₂ molecules": {"HSE06": -1.24, "HISS": -1.45, "r²SCAN": -1.41}, "from NH₃, giving off H₂": {"HSE06": -0.13, "HISS": -0.23, "r²SCAN": -0.42}}, "effect on the gap of Si₀.₅Ge₀.₅": {"bare, it is neutral across the gap; with the passivant, it is neutral across the gap": ["HSE06", "HISS", "r²SCAN"]}, "lowest_held_charges_as_the_Fermi_level_rises_through_that_gap": {"bare": {"HSE06": ["0"], "HISS": ["0"], "TASK": ["0"], "r²SCAN": ["0"]}, "passivated": {"HSE06": ["0"], "HISS": ["0"], "r²SCAN": ["0"]}}, "charge_transition_levels_eV": {"bare": {"+1/0": {"HSE06": -1.39, "HISS": -1.3, "TASK": -1.94, "r²SCAN": -1.56}}, "passivated": "No deep level was found."}, "agreement_of_the_functionals": {"spread_of_the_binding_energy_at_mid-gap": "0.15 eV, or 3% of HSE06's binding energy", "all_give_the_reaction_with_the_elements_one_sign": true, "all_give_one_effect_on_the_gap": true}, "bare_at_mid-gap_in_HSE06": [{"charge": "0", "net_spin_moment_mu_B": 0, "atoms": [{"atom": "Si89", "bonds_angstrom": {"O107": 1.636, "Si83": 2.307, "Si104": 2.331, "Ge86": 2.37}, "bond_angles_degrees": [102.7, 103.2, 104.9, 110.4, 112.5, 121.8], "iao_charge": 0.49, "iao_charge_in_the_clean_stack": 0.49}, {"atom": "Si104", "bonds_angstrom": {"O196": 1.64, "O144": 1.65, "Si96": 2.306, "Si89": 2.331}, "bond_angles_degrees": [104.4, 107.4, 107.4, 108.0, 109.8, 119.7], "iao_charge": 1.02, "iao_charge_in_the_clean_stack": 1.02}], "distances_across_the_defect_angstrom": {"Si89–Si104": 2.33}, "largest_move_of_a_host_atom_angstrom": {"within 5 Å": 0.01, "beyond": 0.01}, "included_correction_for_periodic_images_eV": 0.0}], "passivated_in_HSE06": [{"charge": "0", "net_spin_moment_mu_B": 0, "atoms": [{"atom": "N209", "bonds_angstrom": {"H210": 1.013, "Si104": 1.681, "Si89": 1.708}, "bond_angles_degrees": [111.2, 116.4, 126.5], "iao_charge": -1.04}, {"atom": "H210", "bonds_angstrom": {"N209": 1.013}, "iao_charge": 0.31}, {"atom": "Si89", "bonds_angstrom": {"O107": 1.636, "N209": 1.708, "Si83": 2.275, "Ge86": 2.361}, "bond_angles_degrees": [99.9, 100.7, 106.1, 111.4, 114.9, 122.5], "iao_charge": 0.96, "iao_charge_in_the_clean_stack": 0.49}, {"atom": "Si104", "bonds_angstrom": {"O196": 1.641, "O144": 1.642, "N209": 1.681, "Si96": 2.294}, "bond_angles_degrees": [102.6, 107.6, 109.4, 110.1, 111.2, 115.5], "iao_charge": 1.38, "iao_charge_in_the_clean_stack": 1.02}], "distances_across_the_defect_angstrom": {"Si89–Si104": 3.03}, "new_bonds_angstrom": {"Si89–N209": 1.71, "Si104–N209": 1.68, "N209–H210": 1.01}, "broken_bonds_angstrom": {"Si89–Si104": 3.03}, "largest_move_of_a_host_atom_angstrom": {"within 5 Å": 0.63, "beyond": 0.14}, "included_correction_for_periodic_images_eV": 0.0, "near_atoms_angstrom": {"N209": [0.1, -0.16, 0.03], "H210": [0.84, -0.12, 0.73], "Si89": [0.51, 0.76, -1.35], "Si104": [-1.45, -0.49, 0.59], "O107": [1.37, 1.97, -0.67], "O196": [-1.15, -1.34, 1.97], "O144": [-2.36, 0.82, 0.95], "O197": [0.59, 2.03, 1.94], "Si97": [1.02, 2.9, 0.64], "Si96": [-2.48, -1.83, -0.95], "Si83": [1.82, -0.57, -2.64], "O190": [1.14, -2.78, 1.59], "Ge86": [-1.09, 2.03, -2.54], "H106": [3.27, 0.44, 0.99], "Si131": [-0.17, -2.53, 2.49], "Si92": [2.99, -1.9, -1.12], "Si101": [-3.42, 1.95, 0.38], "Si99": [1.95, -3.44, 0.32], "Si138": [0.26, 1.99, 3.53], "Si100": [4.19, -0.51, 0.29], "O192": [0.91, 0.61, 4.09], "Ge75": [0.3, -1.91, -3.84], "Ge103": [-3.75, -2.96, 0.73]}}], "hydrogen's_vibrations_in_r²SCAN": {"charge": "0", "stretches_with_only_that_bond's_atoms_moving_per_cm": [{"bond": "N209–H210", "length_angstrom": 1.015, "with_H": {"harmonic": 3501, "anharmonic_fundamental": 3350}, "with_D": {"harmonic": 2558, "anharmonic_fundamental": 2477}}]}, "higher_forms_with_the_passivant": {"charge 0": {"r²SCAN": [{"eV_higher": 1.24, "net_spin_moment_mu_B": 0, "new_bonds_angstrom": {"Si83–N209": 1.72, "Si89–N209": 1.69, "N209–H210": 1.02}, "broken_bonds_angstrom": {"Si83–Si89": 3.06}}]}}, "run_times": ["r²SCAN relaxation in our DFT code, 13 runs (208 atoms): 54 to 414 s each on 16 vCPUs (AMD EPYC, AMD EPYC 9755, Intel Xeon).", "search of the defect's forms with the learned potential PET-MAD, 4 runs (208 to 210 atoms): 115 to 386 s each on 16 vCPUs (AMD EPYC, Intel Xeon).", "r²SCAN single point with a search for lower states in our DFT code, 4 runs (208 atoms): 113 to 633 s each on 16 vCPUs (AMD EPYC, Intel Xeon).", "r²SCAN rough single points on the proposed forms in our DFT code, 6 runs (208 to 210 atoms): 34 to 145 s each on 16 vCPUs (AMD EPYC, AMD EPYC 9755, Intel Xeon).", "relaxations with a learned potential, and not DFT, 7 runs (208 to 210 atoms): 4 to 10 s each on one shared H100.", "HSE06 relaxation in our DFT code, 4 runs (208 atoms): 292 to 3,841 s each on 16 vCPUs (AMD EPYC, Intel Xeon).", "HSE06 single point with a search for lower states in our DFT code (208 atoms): 31 s on one H200.", "HSE06 single point with a search for lower states in our DFT code, 4 runs (208 to 210 atoms): 34 to 46 s each on one H100.", "HISS single point with a search for lower states in our DFT code, 4 runs (208 to 210 atoms): 48 to 64 s each on one H100.", "TASK single point with a search for lower states in our DFT code, 2 runs (208 atoms): 12 to 13 s each on one H100.", "TASK single point with a search for lower states in our DFT code (208 atoms): 99 s on 16 vCPUs (AMD EPYC).", "r²SCAN relaxation in our DFT code, 5 runs (210 atoms): 11 to 22 s each on one H100.", "r²SCAN single point with a search for lower states in our DFT code (210 atoms): 15 s on one H100.", "HSE06 relaxation in our DFT code (210 atoms): 16 s on one H100.", "r²SCAN displacements of hydrogen in our DFT code (210 atoms): 669 s on 16 vCPUs (Intel Xeon Platinum 8259CL)."]}